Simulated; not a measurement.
{"formula": "AlSnO3", "space_group": "P-31m", "property": "band gap", "method": {"name": "HSE06, without phonons or spin–orbit coupling, but for the values that name the coupling", "program": "dft", "known_error": "In our tests on 31 oxides and halides of Zn, Cd, Ga, In, Ge, Sn or Sb, HSE06's gap was nearly always narrower than the measured one, by 0.55 eV on average."}, "notes": ["The change that spin–orbit coupling makes to the gap is from HSE06 made self-consistent with it."], "structure": {"cell": {"a": 4.969, "c": 6.459}, "sites": [["Al", "2c", "1/3", "2/3", 0], ["Sn", "2e", 0, 0, 0.2839], ["O", "6k", 0.3636, 0, 0.161]], "relaxed_in": "r²SCAN", "starting_structure": "a calculated one from the Alexandria database"}, "values": {"band_gap_eV": 3.47, "gap_type": "direct", "valence_top_at": "A", "conduction_bottom_at": "A", "least_direct_gap_eV": 3.47, "band_gap_with_spin_orbit_eV": 3.47, "least_direct_gap_with_spin_orbit_eV": 3.47}, "ground_state": {"method": "r²SCAN", "program": "dft", "energy_above_hull_meV_per_atom": 122, "band_gap_eV": 2.64, "band_gap_with_spin_orbit_eV": 2.64, "magnetic_order": "none"}, "run_times": {"this_property": ["HSE06 single point with band energies (10 atoms, 81 k-points, bands at 3 k-points): 11 s on 16 vCPUs (AMD EPYC).", "HSE06 single point (10 atoms, 24 k-points): 6 s on 16 vCPUs (AMD EPYC).", "HSE06+SOC single point (10 atoms, 24 k-points): 18 s on 16 vCPUs (AMD EPYC).", "Together these used 9.3 vCPU-minutes."]}}